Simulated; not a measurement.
{"defect": "Al in place of In", "place": "0.6 Å into the amorphous In₃GaZn₂O₈ from interface 2, amorphous In₃GaZn₂O₈ over amorphous HfO₂", "stack": "amorphous HfO₂ on amorphous In₃GaZn₂O₈", "series": ["an impurity on one In site of amorphous In₃GaZn₂O₈ (at atom In39) in a stack of amorphous HfO₂ on amorphous In₃GaZn₂O₈, by its element"], "model": "The clean cell has 260 atoms and is 11.0 × 11.0 Å in the plane. It repeats 14 Å of amorphous In₃GaZn₂O₈ and 12 Å of amorphous HfO₂, with no vacuum. The periodic stack has 14 Å of amorphous In₃GaZn₂O₈ and 12 Å of amorphous HfO₂, with two abrupt interfaces and no hydrogen. Both glasses were melted and quenched together, with walls to keep their cations from mixing, on the learned potential NEP89, and then annealed on the learned potential PET-MAD, while a restraint kept the layers from polarising along the normal. This one was chosen from 8 that r²SCAN relaxed, by their energies, gaps, built-in fields and odd coordinations. It was quenched as InGaZnO₄, and In then replaced half of the Ga, evenly in depth and on the sites with more neighbours. r²SCAN aged it by keeping whichever of 812 local disturbances lowered it, and relaxed its atoms and its period at a fixed area. The glass rearranged on that replacement, with atoms moving by up to 2.3 Å, so a site may have other neighbours than in the InGaZnO₄ stack. The disorder of so small a cell leaves a built-in field of about 0.4 V/nm in the amorphous In₃GaZn₂O₈, in r²SCAN. It is one model of many possible local structures.", "method": "Plane-wave PAW DFT in our DFT code, with waves that fade out about a cutoff of 510 eV and end at 561, the one k-point (¼, ¼, ¼) and 0.01 eV of Gaussian smearing. The meta-GGA r²SCAN and the screened hybrid HSE06 each relaxed all the atoms, at a fixed lattice. The learned potential PET-MAD, which knows no charge, relaxed 44 starts near this site and proposed 16 forms. Rough neutral single points, and then the relaxed states' orbitals, suggested which charges could be stable with the Fermi level between about -0.2 and 3.9 eV on HSE06's scale below. No charge past ±4 was tried, nor past ±2 in a cell that differs from the clean one only by an O atom or an added H. r²SCAN relaxed the likeliest forms, and some that were built by rule, with the charge 0 or −1. In each charge that it held, it also relaxed any new form among the lowest two that another learned potential found from those forms and 32 or more distortions. That search had two rounds, whose starts and forms are counted together, repeats included. The second had more and other distortions, and handed up to twice as many forms to r²SCAN. HSE06 relaxed the lowest of them and further starts, with the charge 0 or −1. Each charge's lowest state was then solved again, in every functional, with a free spin and a search for lower electronic states. A charge counts only if it stays at the defect. Its periodic images are removed by this study's own solution of Komsa and Pasquarello's model, with a Gaussian charge and a fitted dipole between layers of calculated permittivity, lined up at the far atoms. As a check, HSE06 relaxed each state again in a cell of twice the area, without that search. A layer's band edges are calculated apart, in the same functional on a k-mesh, and lined up by the potential at its inner atoms. They are the bulk material's, and lack a thin layer's confinement, though a monolayer's are those of the lone sheet. A crystal's have r²SCAN's shift from spin–orbit coupling, which nothing else has, and a glass's lie in the tails of its bands. No energy has vibrations or temperature.", "known_errors": "Against 10 measured levels of dangling bonds at Si and SiC under SiO₂, HSE06 was 0.58 eV off on average (28% of the gap). That failed our check, as it did no better between like cases than predicting no change. On Si its +1/0 levels were on average 0.31 eV too low (28%), and its 0/−1 levels 0.13 eV too high (12%). On SiC those of a C adatom over a second-layer C, which may not be the measured centre, were 2.01 eV too high (62%). Against 46 measured levels of main-group defects in bulk crystals, placed in the middle of such stacks' channels, HSE06 gave a value for 43, and was 0.13 eV off on average (7% of the gap). That missed our marks, but beat predicting no change between like cases. Against 24 measured levels of transition metals placed likewise, HSE06 was 0.18 eV off on average (13% of the gap). That passed our check. Against 9 measured levels in insulators, which are less surely assigned, HSE06 gave a value for 7, and was 0.54 eV off on average (8% of the insulator's calculated gap), mostly too low. That missed our marks, but beat predicting no change between like cases. Against 36 measured valence offsets at insulators, HSE06 was 0.73 eV off on average (36% of their size), mostly too low. That missed our marks, but beat predicting no change between like cases. HSE06's isotropic hyperfine couplings were a median of 22% from 9 measured ones. That missed our marks, but beat predicting no change between like cases. A 4×4 k-mesh moved r²SCAN's formation energies of seven defects by up to 0.03 eV (about 1%) in a stack on Si that is 12 Å wide, and a Si vacancy's by 0.18 eV (about 5%) in one of 11 Å. The search for forms had one round unless the method says two, and it can miss a lower one, above all in a glass. After one round, a harder search put some charge over 0.1 eV lower in r²SCAN in 18 of 70 random defects, by 0.55 eV on average (19% of those formation energies) and up to 1.3. After two, a third round did so in 8 of 50 others, by 0.47 eV on average (23% of those formation energies) and up to 1.0. A state with fewer than two unpaired electrons had our DFT code's light search for lower electronic states, and its standard one lowered none of 180 such states. In 139 defects, VASP's r²SCAN levels on the same structures differed by 0.02 eV on average (0.8% of the first layer's HSE06 gap).", "notes": ["None of the other charges that were tried gave HSE06 a deep level in that range. This cell can't show a shallow level."], "conventions": "Edges, levels and orbitals count from each functional's own valence edge of amorphous In₃GaZn₂O₈, where that layer comes nearest to the defect. A formation energy has the Fermi level there, and exchanges atoms with fcc Al and tetragonal In. A solid element has its r²SCAN structure, a dense k-mesh, and no spin unless it's Cr, Mn, Fe, Co or Ni. A hybrid's energy for a metal is a doubtful zero, as the program often warned there of an unstable state, and its search lowered Co and Ni by 0.1 to 0.3 eV an atom. Atoms keep their numbers in the clean stack. The near atoms' places count from the defect's centre, with z across the layers. Each is at its periodic image nearest that, so a bond may cross the cell's edge. An IAO charge is an atom's charge in our DFT code's intrinsic atomic orbitals.", "the_site_in_the_clean_stack_in_HSE06": {"atoms": [{"atom": "In39", "bonds_angstrom": ["O 2.118", "O 2.139", "O 2.157", "O 2.259", "O 2.313", "O 2.335"], "iao_charge": 1.18}]}, "band_edges_eV": {"HSE06": {"amorphous In₃GaZn₂O₈": {"valence": 0.0, "conduction": 2.26}, "amorphous HfO₂": {"valence": 0.01, "conduction": 5.57}}, "HISS": {"amorphous In₃GaZn₂O₈": {"valence": 0.0, "conduction": 3.19}, "amorphous HfO₂": {"valence": 0.01, "conduction": 6.37}}, "TASK": {"amorphous In₃GaZn₂O₈": {"valence": 0.0, "conduction": 2.07}, "amorphous HfO₂": {"valence": -0.17, "conduction": 5.15}}, "r²SCAN": {"amorphous In₃GaZn₂O₈": {"valence": 0.0, "conduction": 1.18}, "amorphous HfO₂": {"valence": -0.09, "conduction": 4.35}}}, "lowest held charges as the Fermi level rises through the gap of amorphous In₃GaZn₂O₈": {"HSE06": ["0"], "HISS": ["0"], "TASK": ["0"], "r²SCAN": ["0"]}, "charge_states": [{"charge": "0", "formation_energy_eV": {"HSE06": -3.25, "HISS": -3.38, "r²SCAN": -2.96}, "in_HSE06": {"net_spin_moment_mu_B": 0, "atoms": [{"atom": "Al261", "bonds_angstrom": {"O61": 1.785, "O125": 1.858, "O70": 1.872, "O181": 1.895, "O225": 1.912}, "iao_charge": 1.2}, {"atom": "In27", "bonds_angstrom": {"O181": 2.013, "O81": 2.117, "O234": 2.159, "O75": 2.168, "O240": 2.247}, "iao_charge": 1.18, "iao_charge_in_the_clean_stack": 1.16}, {"atom": "O207", "bonds_angstrom": {"Hf149": 2.092, "In31": 2.135, "Hf150": 2.222}, "bond_angles_degrees": [104.6, 109.4, 133.2], "iao_charge": -0.82, "iao_charge_in_the_clean_stack": -0.83}, {"atom": "In36", "bonds_angstrom": {"O220": 2.035, "O102": 2.114, "O69": 2.136, "O133": 2.284, "O240": 2.35, "O222": 2.429}, "iao_charge": 1.19, "iao_charge_in_the_clean_stack": 1.18}, {"atom": "O181", "bonds_angstrom": {"Ga7": 1.865, "Al261": 1.895, "In27": 2.013, "Hf150": 2.582}, "bond_angles_degrees": [81.7, 82.5, 103.9, 107.1, 123.3, 132.5], "iao_charge": -0.82, "iao_charge_in_the_clean_stack": -0.81}, {"atom": "In38", "bonds_angstrom": {"O98": 2.017, "O203": 2.048, "O134": 2.096, "O228": 2.155, "O62": 2.22}, "iao_charge": 1.15, "iao_charge_in_the_clean_stack": 1.16}, {"atom": "O133", "bonds_angstrom": {"Ga10": 1.911, "Ga7": 1.924, "Zn43": 2.122, "In36": 2.284}, "bond_angles_degrees": [87.8, 96.9, 98.2, 105.0, 128.0, 130.6], "iao_charge": -0.89, "iao_charge_in_the_clean_stack": -0.9}, {"atom": "Zn50", "bonds_angstrom": {"O230": 1.971, "O96": 1.972, "O70": 2.066, "O125": 2.209}, "bond_angles_degrees": [76.2, 83.3, 86.4, 105.1, 117.1, 156.2], "iao_charge": 1.5, "iao_charge_in_the_clean_stack": 1.51}], "new_bonds_angstrom": {"In27–O240": 2.25, "In36–O133": 2.28, "Zn49–O99": 2.24, "Zn50–O125": 2.21, "O61–Al261": 1.79, "O70–Al261": 1.87, "O125–Al261": 1.86, "Hf150–O181": 2.58, "O181–Al261": 1.9, "O225–Al261": 1.91}, "broken_bonds_angstrom": {"In27–O207": 2.75, "In36–O181": 3.42, "In38–O133": 3.23, "Zn50–O103": 2.34, "Hf155–O238": 3.08}, "largest_move_of_a_host_atom_angstrom": {"within 5 Å": 0.96, "beyond": 0.46}, "included_correction_for_periodic_images_eV": 0.0, "near_atoms_angstrom": {"Al261": [0.0, 0.0, 0.0], "O61": [0.92, -1.04, -1.12], "O125": [-1.68, -0.41, -0.68], "O70": [-0.44, -0.87, 1.6], "O181": [1.68, 0.6, 0.64], "O225": [0.44, 1.49, -1.11], "Zn50": [-2.48, -0.75, 1.34], "Ga7": [1.7, 2.41, 0.22], "Hf150": [2.32, 0.4, -1.86], "O102": [-0.52, 1.93, 2.4], "In32": [-0.24, -2.96, 1.19], "O75": [1.91, -2.44, 1.3], "In27": [2.95, -0.58, 1.67], "Hf162": [-2.23, 0.23, -2.66], "O204": [-1.98, 2.12, -2.02], "O192": [-0.48, -3.36, -1.1], "Hf151": [0.75, -2.27, -2.68], "O230": [-2.4, -2.64, 0.81], "O207": [3.46, -1.27, -0.94], "O96": [-3.35, 0.95, 1.84], "O240": [1.9, 0.1, 3.53], "O133": [2.54, 3.08, 1.82], "In31": [2.94, -3.26, -0.37], "In36": [1.22, 2.35, 3.53], "O81": [4.62, 0.69, 1.97], "O234": [4.27, -2.1, 2.45], "Ga10": [1.88, 4.87, 1.75], "Zn43": [4.21, 2.34, 2.91], "O222": [0.64, 4.67, 3.1], "O220": [0.06, 2.47, 5.2], "Hf149": [5.28, -1.3, -1.98], "O69": [3.11, 2.44, 4.52], "O62": [4.76, -4.07, 0.18], "O203": [3.28, -5.29, 2.65], "O134": [-4.35, -4.74, 2.2], "O98": [5.33, 4.4, -0.24], "O228": [-5.27, 3.61, 2.77], "In38": [4.95, 5.22, 1.57]}}, "change of HSE06's formation energy in a cell of twice the area, eV": 0.12, "higher_forms_without_the_electronic_search": {"r²SCAN": [{"eV_higher": 0.11, "net_spin_moment_mu_B": 0, "new_bonds_angstrom": {"In5–O260": 2.4, "In24–O231": 2.33, "In27–O240": 2.22, "In35–O230": 2.19, "In36–O133": 2.34, "Zn50–O125": 2.08, "O61–Al261": 1.77, "O70–Al261": 1.91, "O125–Al261": 1.83, "Hf144–O195": 2.55, "Hf150–O181": 2.61, "Hf151–O207": 2.64, "O181–Al261": 1.91, "O225–Al261": 1.95}, "broken_bonds_angstrom": {"In5–O195": 3.32, "In27–O207": 3.53, "In32–O230": 3.03, "In36–O181": 3.46, "In38–O133": 3.18, "Zn50–O103": 2.39, "Hf152–O231": 3.1, "Hf155–O238": 3.77}}]}}], "charges_tried_and_not_held": {"HSE06": {"−1": "an electron lay in the stack's own empty states, wholly or in part"}, "r²SCAN": {"−1": "an electron lay in the stack's own empty states, wholly or in part"}}, "agreement_of_the_functionals": {"formation_energies_of_one_sign": "1 of 1"}, "run_times": ["r²SCAN relaxation in our DFT code, 10 runs (260 atoms): 135 to 1,045 s each on 16 vCPUs (AMD EPYC, Intel Xeon).", "search of the defect's forms with the learned potential PET-MAD, 2 runs (260 atoms): 321 to 355 s each on 16 vCPUs (AMD EPYC).", "r²SCAN single point with a search for lower states in our DFT code, 2 runs (260 atoms): 209 to 1,065 s each on 32 vCPUs (AMD EPYC, Intel Xeon).", "r²SCAN rough single points on the proposed forms in our DFT code, 3 runs (260 atoms): 268 to 404 s each on 16 vCPUs (Intel Xeon, Intel Xeon 6975P-C).", "relaxations with a learned potential, and not DFT, 2 runs (260 atoms): 9 to 22 s each on one shared H100.", "HSE06 relaxation in our DFT code (260 atoms): 35 s on one H200.", "HSE06 single point with a search for lower states in our DFT code, 2 runs (260 atoms): 1,199 to 2,615 s each on 32 vCPUs (AMD EPYC, Intel Xeon).", "HSE06 relaxation in our DFT code, 2 runs (260 atoms): 759 to 1,542 s each on 32 vCPUs (AMD EPYC, Intel Xeon).", "HISS single point with a search for lower states in our DFT code (260 atoms): 82 s on one H100.", "HISS single point with a search for lower states in our DFT code (260 atoms): 1,479 s on 32 vCPUs (AMD EPYC).", "TASK single point with a search for lower states in our DFT code (260 atoms): 20 s on one H100.", "TASK single point with a search for lower states in our DFT code (260 atoms): 177 s on 32 vCPUs (AMD EPYC).", "r²SCAN relaxation in our DFT code (260 atoms): 16 s on one H100.", "HSE06 relaxation in our DFT code, 2 runs (520 atoms): 41 to 81 s each on one H100."]}